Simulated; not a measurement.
{"formula": "C5H8NO4Tl", "space_group": "P2_1", "property": "refractive index and optical absorption", "method": {"name": "r²SCAN+rVV10 by independent particles, moved to HSE06's gap, without excitons, local fields, phonons or spin–orbit coupling", "program": "dft", "known_error": "In our tests on 54 crystals with direct gaps over 1.2 eV, it missed the refractive index measured below the gap by 3% on average, while Abbe numbers were about a quarter too high, and absorption near the edge was often only half the measured."}, "notes": ["Local fields would lower the index and the absorption most for light polarised perpendicular to its layers. In our tests on four layered semiconductors, that index less the one within the layers was 0.2 to 0.6 too high, so a large birefringence may be half the real one, and a small one many times too small or of the wrong sign. If p, d or f levels of Tl form a band edge, spin–orbit coupling mixes them, which can brighten a weak or forbidden transition, though not one that parity forbids, and can shrink the spread between polarisations.", "The onsets share the error of HSE06's gap. In our tests on 56 compounds of Tl, Pb or Bi, HSE06 without spin–orbit coupling missed the measured gap by 0.5 eV on average, and was usually too wide.", "Coordinates of k are in the reciprocal axes of the conventional cell.", "The remaining notes are on the crystal's structure and ground state.", "The gap in r²SCAN+rVV10 is typically 20 to 30% too narrow, by our tests.", "With spin–orbit coupling a gap in r²SCAN+rVV10 is usually too narrow, so it needn't be nearer the real one than the gap without."], "caution": "Some of these results are doubtful; see the notes after them.", "values": {"refractive_index_at_long_wavelengths": 1.73, "electronic_permittivity": 2.99, "refractive_index_at_589_nm": 1.76, "refractive_index_at_589_nm_by_polarisation": {"at 32° from c": 1.72, "at 47° from a": 1.76, "along b": 1.78}, "birefringence_at_long_wavelengths": 0.058, "birefringence_at_589_nm": 0.061, "abbe_number": 37, "onset_of_direct_absorption_at_1_per_μm_eV": 5.18, "onset_above_band_gap_eV": 0.5, "onset_of_direct_absorption_at_10_per_μm_eV": 5.44, "direct_absorption_at_589_nm_per_μm": 0, "efficiency_of_an_ideal_solar_cell_0.5_μm_thick_by_direct_absorption_percent": 0.0}, "structure": {"cell": {"a": 9.367, "b": 5.289, "c": 15.175, "beta": 104.97}, "sites": [["Tl", "2a", 0.1764, -0.0088, 0.0808], ["Tl", "2a", 0.3138, 0.5004, 0.9097], ["C", "2a", 0.0057, 0.4873, 0.2265], ["C", "2a", 0.0121, 0.7448, 0.2719], ["C", "2a", 0.0485, 0.9915, 0.8767], ["C", "2a", 0.0674, 0.7286, 0.3754], ["C", "2a", 0.226, 0.6287, 0.4045], ["C", "2a", 0.2895, 0.6764, 0.6245], ["C", "2a", 0.4395, 0.8018, 0.6322], ["C", "2a", 0.4509, 0.9975, 0.7877], ["C", "2a", 0.473, 0.3322, 0.2686], ["C", "2a", 0.4753, 0.4975, 0.1104], ["O", "2a", 0.0581, 0.7814, 0.9175], ["O", "2a", 0.0816, 0.1994, 0.9175], ["O", "2a", 0.1742, 0.8061, 0.5916], ["O", "2a", 0.2474, 0.3961, 0.4134], ["O", "2a", 0.2889, 0.455, 0.6528], ["O", "2a", 0.3264, 0.795, 0.4145], ["O", "2a", 0.3378, 0.457, 0.0838], ["O", "2a", 0.4441, 0.0444, 0.9427], ["N", "2a", 0.0648, 0.9827, 0.4166], ["N", "2a", 0.419, 0.0479, 0.5833], ["H", "2a", 0.0059, 0.1061, 0.5986], ["H", "2a", 0.0399, 0.5637, 0.5971], ["H", "2a", 0.0669, 0.8589, 0.7482], ["H", "2a", 0.0836, 0.8729, 0.2459], ["H", "2a", 0.0983, 0.3292, 0.7443], ["H", "2a", 0.1043, 0.9614, 0.4866], ["H", "2a", 0.1141, 0.3952, 0.2433], ["H", "2a", 0.1343, 0.1127, 0.3976], ["H", "2a", 0.3354, 0.9415, 0.7784], ["H", "2a", 0.3671, 0.0156, 0.5158], ["H", "2a", 0.3578, 0.1764, 0.6098], ["H", "2a", 0.3635, 0.407, 0.2667], ["H", "2a", 0.4468, 0.1953, 0.7652], ["H", "2a", 0.4562, 0.142, 0.2395], ["H", "2a", 0.4787, 0.6345, 0.4148], ["H", "2a", 0.5033, 0.6813, 0.598]], "relaxed_in": "r²SCAN+rVV10", "starting_structure": "a measured one from the Crystallography Open Database"}, "ground_state": {"method": "r²SCAN+rVV10", "program": "dft", "energy_above_hull_meV_per_atom": 94, "magnetic_order": "none"}, "notes_on_the_results": {"notes": ["Every transition is moved up by 0.93 eV, which makes the least direct gap 4.99 eV, as in HSE06. The band gap in HSE06 is 4.68 eV, and without phonons nothing is absorbed between the two.", "The transition across r²SCAN+rVV10's least direct gap, at the zone-boundary point k = (0.5, 0, 0), is forbidden or nearly so: its Kane energy 2|p|²/m is under 0.01 eV. The first transition at that point whose mean Kane energy is 1 eV or more lies 1.53 eV higher.", "Some polarisation reaches 1 per μm at 5.16 eV, and at 5.33 eV all of them do, a spread of 0.17 eV. The first polarisation lies at 22° from a and the last at 33° from c, 86° apart.", "Up to 12 eV, the mean ε₂, smoothed by 0.1 eV, has peaks of 2.8 at 6.9 eV, 4.0 at 7.7 eV and 2.3 at 9.7 eV.", "Spin–orbit coupling, which is left out, narrows the least direct gap by 0.17 eV, and may move the onsets by as much.", "The remaining notes are on the crystal's structure and ground state.", "The ground state's band edges weren't searched for again with spin–orbit coupling, so its gap with that may be too wide."]}, "run_times": {"this_property": ["HSE06 single point with band energies (76 atoms, 8 k-points, bands at 6 k-points): 45 s on 32 vCPUs (AMD EPYC).", "r²SCAN+rVV10 single point with independent-particle optics (76 atoms, 24 k-points, 12-point k-mesh for the optics, 319 bands, k·p interpolation between the k-points): 65 s on 16 vCPUs (AMD EPYC).", "r²SCAN+rVV10 single point with independent-particle optics (76 atoms, 24 k-points, 1 k-point for the optics, 113 empty bands): 56 s on 16 vCPUs (AMD EPYC).", "Together these used 56 vCPU-minutes."]}}